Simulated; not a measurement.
{"formula": "Tl2CeP2S7", "space_group": "P2_1/c", "property": "relaxed structure and ground state", "method": {"name": "PBE+D3", "program": "dft", "in_general": "The crystal is relaxed with density functional theory in a plane-wave PAW code, using PBE+D3, with spin. That is PBE, a GGA functional, with the D3(BJ) correction for dispersion forces. DFT starts from a learned potential's guess (PET-MAD or PET-OMat) where that lies near the starting structure, and from the starting structure too where the guess goes far. A few collinear magnetic orders are tried wherever a moment survives, and the relaxation keeps the starting symmetry unless such an order lowers it. All this is at 0 K, for perfectly ordered crystals, without zero-point energy, spin–orbit coupling or a Hubbard U.", "caveats": ["Spin–orbit coupling, which is left out, may narrow or close this gap. In our tests on 202 insulators with thallium, pooled over methods from PBE and r²SCAN to hybrids and G₀W₀, it took 0.15 eV off the gap in the median, and up to 1.0."]}, "notes": ["Ce's 4f electrons are in the valence. Functionals often place such levels poorly, and we haven't tested PBE+D3 on them."], "caution": "Some of these results are doubtful; see the notes after them.", "structure": {"cell": {"a": 9.342, "b": 6.707, "c": 20.319, "beta": 108.45}, "sites": [["Tl", "4e", 0.1765, 0.0057, 0.3106], ["Tl", "4e", 0.2431, 0.5126, 0.4884], ["Ce", "4e", 0.339, 0.0241, 0.6509], ["P", "4e", 0.0305, 0.0076, 0.4519], ["P", "4e", 0.4346, 0.5135, 0.3348], ["S", "4e", 0.0564, 0.2442, 0.6026], ["S", "4e", 0.0784, 0.7503, 0.1009], ["S", "4e", 0.2217, -0.0009, 0.7655], ["S", "4e", 0.2582, 0.0217, 0.4868], ["S", "4e", 0.412, 0.065, 0.2181], ["S", "4e", 0.4535, 0.75, 0.4008], ["S", "4e", 0.4789, 0.2392, 0.8945]], "relaxed_in": "PBE+D3", "starting_structure": "a measured one from the Crystallography Open Database", "before_relaxation": {"space_group": "P2_1/c", "cell": {"a": 9.27, "b": 6.675, "c": 20.486, "beta": 108.41}, "sites": [["Tl", "4e", 0.1752, 0.008, 0.313], ["Tl", "4e", 0.2458, 0.5123, 0.4899], ["Ce", "4e", 0.3383, 0.0226, 0.6518], ["P", "4e", 0.0329, 0.0063, 0.4533], ["P", "4e", 0.4324, 0.5118, 0.3349], ["S", "4e", 0.0519, 0.2447, 0.6005], ["S", "4e", 0.0733, 0.7485, 0.0998], ["S", "4e", 0.2194, 0.0004, 0.7659], ["S", "4e", 0.2609, 0.0204, 0.4885], ["S", "4e", 0.4106, 0.0529, 0.2159], ["S", "4e", 0.4497, 0.7477, 0.3991], ["S", "4e", 0.4736, 0.238, 0.8943]]}}, "values": {"volume_Å3_per_atom": 25.16, "density_g_per_cm3": 4.59, "formation_energy_eV_per_atom": -0.779, "band_gap_eV": 0.21, "least_direct_gap_eV": 0.24, "magnetic_order": "ferrimagnetic", "net_spin_moment_μB_per_formula_unit": 0.5, "largest_atomic_spin_moment_μB": 0.95}, "measured": ["Measured at 175 K: a = 9.270 Å, b = 6.675 Å, c = 20.486 Å and β = 108.41° (McGuire et al., Chemistry of Materials, 2005; COD 4000520). The relaxed volume is 0.4% larger. In the measured cell, the relaxed fractional coordinates put every atom within 0.10 Å of its measured place."], "notes_on_the_results": {"notes": ["Relaxed Tl₂CeP₂S₇: space group P2_1/c, 48 atoms in the primitive cell, 25.16 Å³ per atom, 4.59 g/cm³", "Neighbours: Tl1 has 9 S at 3.16 to 3.78 Å [2 more S at 4.35 to 4.41 Å]. Tl2 has 10 S at 3.26 to 3.77 Å [2 more S at 4.46 to 4.47 Å]. Ce has 8 S at 2.88 to 3.18 Å. P1 has 3 S (1 at 2.02 and 2 at 2.04 Å) and 1 P at 2.20 Å. P2 has 4 S (1 at 2.04, 2 at 2.05 and 1 at 2.07 Å). S1, S2, S3, S4 and S6 have 1 P at 2.02 to 2.05 Å, 1 Ce at 2.88 to 3.18 Å and 3 Tl at 3.16 to 3.78 Å. S5 has 1 P at 2.07 Å, 2 Ce at 2.99 and 3.06 Å and 1 Tl at 3.34 Å. S7 has 1 P at 2.05 Å, 1 Ce at 2.90 Å and 3 Tl (1 at 3.28, 1 at 3.29 and 1 at 3.74 Å). The shortest Ce–P distance is 3.43 Å and Tl–P 3.55 Å.", "Formation energy: −0.779 eV per atom, from hcp Tl (space group P6_3/mmc), fcc Ce (space group Fm-3m), black P (space group Cmce; measured enthalpies usually start from red P or else from white P, which lies higher) and orthorhombic S₈ (space group Fddd).", "D3's coefficients for Tl aren't steady in this crystal. As its lengths go from 85% to 102%, their change moves D3's energy by 26 meV per atom, by the program s-dftd3. In our tests of HSE06+D3, crystals in which it moved by over 8 meV per atom typically came out 2% larger in volume than in r²SCAN+rVV10, and others 3% smaller. So this cell and its energy may be false.", "Magnetism: undecided, since the lowest states are too close to rank with confidence. One has a net moment of 1.0 μB per formula unit, and the results here are for another, which is ferrimagnetic, with a net moment of 0.50 μB per formula unit (μ₀M = 0.019 T). Spins are opposed in half of the Ce–Ce pairs at 5.37 Å and in none at 6.71 Å. The moments within atomic spheres, whose radii are about 0.4 of each atom's shortest bond and so grow with it, are Ce 0.94 and −0.94 μB.", "This is the lowest state found from 14 collinear starts. On the structure relaxed from parallel spins, rougher runs with fewer k-points give the states these energies in meV per Ce, by the share of Ce–Ce pairs that are opposed: none at 5.37 Å, none at 6.71 Å, none at 7.30 Å and all at 7.65 Å, −2.1; none at 5.37 Å, none at 6.71 Å, all at 7.30 Å and none at 7.65 Å, −2.1; all at 5.37 Å, none at 6.71 Å, none at 7.30 Å and all at 7.65 Å, −1.9; all at 5.37 Å, none at 6.71 Å, all at 7.30 Å and none at 7.65 Å, −1.2; parallel, 0; this order (half at 5.37 Å, none at 6.71 Å, half at 7.30 Å and half at 7.65 Å), +0.3. With each relaxed and with the full k-points, this state lies 0.3 meV per Ce below parallel spins. The order that is lowest in the list has no final run to set against this one, so the pattern of the opposed spins is in doubt. The list leaves out further states, from −0.2 up.", "Band gap (PBE+D3): 0.21 eV, indirect, from the zone-boundary point k = (0, 0.5, 0) to the zone-boundary point k = (0.5, 0, 0). Both edges belong to the majority spin. The least direct gap within one spin is 0.24 eV, at the zone-boundary point k = (0.5, 0, 0). Spin–orbit coupling, which is left out, may narrow or close this gap. In our tests on 202 insulators with thallium, pooled over methods from PBE and r²SCAN to hybrids and G₀W₀, it took 0.15 eV off the gap in the median, and up to 1.0. Here k is in the reciprocal axes of the conventional cell."], "on_the_method": {"caveats": ["The order that is lowest in the list has no final run to set against this one, so the pattern of the opposed spins is in doubt.", "D3's coefficients for Tl aren't steady in this crystal. As its lengths go from 85% to 102%, their change moves D3's energy by 26 meV per atom, by the program s-dftd3. In our tests of HSE06+D3, crystals in which it moved by over 8 meV per atom typically came out 2% larger in volume than in r²SCAN+rVV10, and others 3% smaller. So this cell and its energy may be false.", "D3's coefficients change steeply with this crystal's size, which may have given it a false cell, energy, modulus or magnetic order.", "Its ground state is ferrimagnetic by opposed spins, unequal in size or number, on sites that are all alike in the starting structure."]}}, "run_times": {"this_calculation": ["The learned potential PET-MAD, first guess at the structure, which DFT may not use (48 atoms): 18 s on 4 vCPUs (AMD EPYC).", "PBE+D3 single point, 18 runs (spin-polarised): from 56 s (48 atoms, 12 k-points, light settings) to 7.6 min (96 atoms, 8 k-points, light settings) on 16 vCPUs, summing to 55 min.", "PBE+D3 single point (48 atoms, 12 k-points, light settings): 31 s on 4 vCPUs (AMD EPYC).", "PBE+D3 relaxation, 5 runs (spin-polarised): from 2.5 min (48 atoms, 36 k-points, 2 steps) to 19 min (48 atoms, 36 k-points, 4 steps) on 16 vCPUs, summing to 49 min.", "PBE+D3 single point with band energies, 2 runs (48 atoms, 36 k-points, spin-polarised): 17 min (bands at 22 k-points) and 26 min (bands at 53 k-points) on 16 vCPUs.", "s-dftd3, D3 dispersion energies at several volumes (48 atoms): 1 s on 4 vCPUs (AMD EPYC).", "Together these used 39 vCPU-hours."]}}